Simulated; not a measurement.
{"formula": "LaAgSn2", "space_group": "Cmcm", "property": "plasma frequency and Fermi velocity", "method": {"name": "r²SCAN", "program": "The DFT code and BoltzTraP2 26.3.1", "known_error": "In our tests on 28 metals, its plasma frequencies missed the measured ones by 13% in the median and were mostly too high, most of all in the magnets Fe and FeSn, at 1.7 and 2.6 times the measured."}, "notes": ["BoltzTraP2 interpolated the bands from 3344 irreducible k-points. The sums over the Fermi surface are at 300 K, without spin–orbit coupling. The plasma frequency is Drude's, unscreened. All electrons are taken to have one mean free path λ, which isn't calculated. Correlations that make electrons heavier are left out."], "values": {"plasma_frequency_eV": 3.37, "rms_fermi_velocity_1e5_m_per_s": 5.85, "resistivity_times_mean_free_path_1e-16_ohm_m2": 28.3, "lowest_plasma_frequency_eV": 2.14, "highest_plasma_frequency_eV": 4.11, "resistivity_times_mean_free_path_along_best_axis_1e-16_ohm_m2": 20.7, "resistivity_times_mean_free_path_along_worst_axis_1e-16_ohm_m2": 52.0}, "structure": {"cell": {"a": 4.532, "b": 19.639, "c": 4.802}, "sites": [["La", "4c", 0, 0.1025, 0.25], ["Ag", "4c", 0, 0.3292, 0.25], ["Sn", "4c", 0, 0.4635, 0.25], ["Sn", "4c", 0, 0.7467, 0.25]], "relaxed_in": "r²SCAN", "starting_structure": "a calculated one from the Alexandria database"}, "ground_state": {"method": "r²SCAN", "program": "dft", "energy_above_hull_meV_per_atom": 51, "magnetic_order": "none"}, "notes_on_the_results": {"notes": ["The plasma frequency is 4.11 eV along c, 3.55 along a and 2.14 along b, with a root mean square of 3.37. On their own k-mesh, these sums have 0.34 states per eV and atom at the Fermi level.", "The resistivity times λ is 20.7 × 10⁻¹⁶ Ω m² along c, 26.1 along a and 52.0 along b, with a harmonic mean of 28.3."]}, "run_times": {"this_property": ["r²SCAN single point with band energies (8 atoms, 216 k-points, bands at 79 k-points): 29 s on 4 vCPUs (Intel Xeon).", "r²SCAN single point with band energies, 9 runs (8 atoms, 216 k-points): from 11 s (bands at 192 k-points) to 54 s (bands at 1,672 k-points) on 16 vCPUs (Intel Xeon), summing to 3.6 min.", "BoltzTraP2, band interpolation and Boltzmann transport, 4 runs (8 atoms, 5 bands): from 3 s (79 irreducible k-points) to 8 s (1,224 irreducible k-points) on 4 vCPUs (AMD EPYC), summing to 17 s.", "BoltzTraP2, band interpolation and Boltzmann transport (8 atoms, 5 bands, 3,344 irreducible k-points): 30 s on 32 vCPUs (AMD EPYC).", "Together these used 76 vCPU-minutes."]}}